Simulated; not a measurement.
{"formula": "Ti3Fe4Si4", "space_group": "Immm", "property": "magnetocrystalline anisotropy and orbital moments", "method": {"name": "r²SCAN with spin–orbit coupling, in the projected form, by second variation, summed by tetrahedra, without the spins' canting", "program": "dft", "known_error": "On 20 ferromagnetic metals in our tests, given their measured structures and orders, it had the measured easy direction for 16 and the anisotropy constant within a factor of two for 10, but another order can reverse its sign. r²SCAN has no unique form for spins that can tilt. On 60 random magnets with small cells, in the DFT code but with smearing, older PAW data and coarser k-meshes, the spin–orbit part in its multicollinear form, which we trust less, differed from the projected form's by a median of 21%, and had the other sign for 6."}, "notes": ["The anisotropy is for 0 K, and includes the dipolar energy. We haven't tested the orbital moments against measurements.", "The remaining notes are on the crystal's structure and ground state.", "r²SCAN puts the magnetic metals Cr, Fe and Co too low in energy beside many of their compounds, so one that has been made can seem unstable, most of all where that element is among its competing phases.", "r²SCAN can give a metal moments that are too large, or that the real one lacks, and can choose the wrong order."], "caution": "The crystal's structure or ground state is in some doubt; see the notes after the results.", "structure": {"cell": {"a": 3.475, "b": 6.714, "c": 12.56}, "sites": [["Ti", "2a", 0, 0, 0], ["Ti", "4j", 0.5, 0, 0.3794], ["Fe", "8l", 0, 0.296, 0.326], ["Si", "4h", 0, 0.1882, 0.5], ["Si", "4i", 0, 0, 0.2213]], "relaxed_in": "r²SCAN", "starting_structure": "a guess, made by putting other elements into a known structure and scaling its cell"}, "values": {"anisotropy_constant_MJ_per_m3": 0.11, "anisotropy_energy_meV_per_magnetic_atom": 0.025, "easy_axis": "c", "hard_axis": "b", "direction_is_clear_of_the_k_point_error": true, "orbital_moments_μB": {"spins along c": {"Fe": 0.047}, "spins along a": {"Fe": 0.047}}}, "ground_state": {"method": "r²SCAN", "program": "dft", "energy_above_hull_meV_per_atom": 77, "magnetic_order": "antiferromagnetic"}, "notes_on_the_results": {"notes": ["In the calculated order, spins are parallel out to 2.65 Å, and opposed in all of the Fe–Fe pairs at 2.74 Å and in none at 3.48 Å. The real crystal's pattern can be another.", "Spin–orbit coupling is added to the collinear state by second variation. In r²SCAN the spin moments within atomic spheres are Fe ±2.10 μB.", "The easiest direction is c. Spins along a cost 0.0248 meV per magnetic atom more, and along b, the hardest, 0.0862. The barrier between the first two is K = 0.109 MJ/m³, to within about 0.009 from the k-points and how they are summed.", "In meV per magnetic atom, the energy along a less that along c is made of +0.0308 from spin–orbit coupling in second variation with smearing, +0.0036 from removing the smearing and −0.0096 from the dipolar fields between the atoms (without a sample's shape). Half the change in each element's spin–orbit energy is Ti +0.0017, Fe +0.0281, Si −0.0004. That splits what two elements cause together equally between them, and would add up to the first part if second order were exact.", "Orbital moments are means over a site's atoms, projected on orthogonalised (Löwdin) atomic orbitals, in second variation, and positive where parallel to the atom's spin.", "The dipolar part is summed over the spin density of the run without spin–orbit coupling. It leaves out each atom's field on itself, taking an atom to be all the points that lie nearest to it. With touching spheres as the atoms, it would be −0.0101 meV per magnetic atom, in place of −0.0096.", "In its projected form, r²SCAN sees the spin density only along the direction that is being tested, so a tilt of the spins away from that direction has no exchange field. Symmetry lets the spins cant when they lie along some of these directions. The projected form leaves out the energy of that canting, which can exceed the whole anisotropy, and reverse its sign.", "The finest k-mesh has 2,592 points. The directions' energies are summed on it by tetrahedra, which have no smearing but converge more slowly with the k-mesh. The density, the spin and orbital moments and the elements' shares have a Gaussian smearing of 0.1 eV. The PAW data and the cutoff, of 561 eV, are the defaults of the DFT code.", "The remaining notes are on the crystal's structure and ground state.", "Against the structure on which the magnetic orders were first compared, the lowest one's relaxation strains the crystal by up to 3.1%."]}, "run_times": {"this_property": ["r²SCAN single point (11 atoms, 324 k-points, spin-polarised): 99 s on 4 vCPUs (Intel Xeon).", "NumPy and SciPy, dipolar sum over the spin density: 12 s on 4 vCPUs (Intel Xeon).", "r²SCAN single point with force-theorem magnetic anisotropy, continued from the converged state (11 atoms, 324 k-points, 2,592-point k-mesh for the non-self-consistent bands, spin-polarised): 16 min on 4 vCPUs (Intel Xeon).", "Together these used 72 vCPU-minutes."]}}